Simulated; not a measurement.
{"formula": "Zn2SnGeN4", "space_group": "Pmn2_1", "property": "second-order optical susceptibility", "method": {"name": "r²SCAN perturbation theory to third order, for the electrons at low frequency with the ions held", "program": "The DFT code for the response for the crystal's structure, with our own scripts for the figures over directions", "known_error": "In our tests on CdTe, ZnGeP₂, GaAs and ZnO, whose gaps in r²SCAN are under 1.5 eV, the largest entries were 1.2, 1.2, 1.35 and 3.2 times those measured with infrared light (ZnO's by Zu et al., arXiv:2304.14532), and a smaller entry was far rougher."}, "notes": ["The response has local fields but no excitons, and keeps r²SCAN's own gap, which is about 1.1 eV on its k-mesh, though a mesh can miss the band edges.", "d is half of χ⁽²⁾, in Voigt's notation with x, y and z along a, b and c. Symmetry, and Kleinman's at low frequency, gives the entries that aren't listed, and all change sign in the inverted crystal.", "A powder's d is Kurtz and Perry's root mean square over orientations, which ignores phase matching. The largest d is a size, without its sign.", "Miller's ratio is the powder's d over the cube of the mean linear susceptibility.", "The values leave out spin–orbit coupling."], "values": {"powder_d_pm_per_V": 2.57, "largest_d_with_pump_and_harmonic_polarised_alike_pm_per_V": 4.38, "light_polarised_for_that_d": "at θ = 54° from z and φ = 0° from x", "d_pm_per_V": {"d31": 3.69, "d32": 0.7, "d33": 0.63}, "refractive_indices_for_light_polarised": {"along a": 2.52, "along b": 2.46, "along c": 2.533}, "miller_ratio_pm_per_V": 0.018}, "structure": {"cell": {"a": 6.487, "b": 5.702, "c": 5.335}, "sites": [["Zn", "4b", 0.2492, 0.166, 0], ["Sn", "2a", 0, 0.3411, 0.5004], ["Ge", "2a", 0, 0.672, 0.0017], ["N", "2a", 0, 0.3608, 0.8885], ["N", "2a", 0, 0.6741, 0.3506], ["N", "4b", 0.2339, 0.8284, 0.8833]], "relaxed_in": "r²SCAN", "starting_structure": "a calculated one from the Alexandria database"}, "ground_state": {"method": "r²SCAN", "program": "dft", "energy_above_hull_meV_per_atom": 11, "magnetic_order": "none"}, "notes_on_the_results": {"notes": ["The structure was relaxed with older ones.", "The remaining notes are on the crystal's structure and ground state.", "At its size, the gap in r²SCAN is typically 20 to 40% too narrow, by our tests, and can be under half the real one."]}, "run_times": {"this_property": ["r²SCAN DFPT Raman tensors and χ⁽²⁾ with their ground state (16 atoms, 80 k-points, further k-points of its own for the field's response): 39 min on 16 vCPUs (Intel Xeon)."]}}